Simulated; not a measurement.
{"series": "H between the atoms in AlN, at each charge, as a scatterer of heat", "what_changes": "the charge", "about": "These values are gathered from the members' own records, and the series may have further members that aren't given here. A pair of members is compared in the methods that have both. The methods disagree on it if two put it in opposite orders, each by more than any stated margin, and it's otherwise too close to tell if one is within that margin. Signs are counted likewise. A percentage is null where the mean size is within the margin. Agreement between methods doesn't show that they're right.", "quantities": [{"quantity": "the thermal resistivity that 1e20 defects per cm³ add at 300 K, in m K/kW", "methods_and_checks": ["Each value is from VASP's force constants in that method, our T-matrix for one defect, and phono3py's Boltzmann equation, with our own sum over the three lowest branches. HSE06 and PBEsol take part of their force constants from r²SCAN, so the three aren't independent. Scattering by free carriers is left out, and for dopants that give them the measured added resistivity is typically four times r²SCAN's. For other impurities r²SCAN's is typically off by a factor of 1.6, either way. Both missed our pass mark of 1.5. Defects nearly always lower the conductivity, so the tally of signs says little here."], "members": [{"member": "a charge of +1", "note": "It's rough in every method, for a reason that its own record gives.", "r²SCAN": 4.77, "HSE06": 4.95, "PBEsol": 6.01}, {"member": "a charge of −1", "r²SCAN": 0.876, "HSE06": 0.904, "PBEsol": 1.01}], "agreement": {"all methods": {"on_each_member's_sign": {"agree": 2, "disagree": 0}, "on_each_pair's_order": {"agree": 1, "disagree": 0}}, "HSE06 against r²SCAN": {"on_each_member's_sign": {"agree": 2, "disagree": 0}, "on_each_pair's_order": {"agree": 1, "disagree": 0}, "mean_difference": 0.104, "mean_absolute_difference_as_percent_of_the_mean_size": 3.7, "mean_absolute_difference_in_changes_between_members_as_percent_of_their_mean_size": 3.9}, "PBEsol against r²SCAN": {"on_each_member's_sign": {"agree": 2, "disagree": 0}, "on_each_pair's_order": {"agree": 1, "disagree": 0}, "mean_difference": 0.687, "mean_absolute_difference_as_percent_of_the_mean_size": 24.3, "mean_absolute_difference_in_changes_between_members_as_percent_of_their_mean_size": 28.4}}}, {"quantity": "the fall in the conductivity, as a mean over directions, at 300 K with 1e20 defects per cm³, in per cent", "methods_and_checks": ["Each value is from VASP's force constants in that method, our T-matrix for one defect, and phono3py's Boltzmann equation, with our own sum over the three lowest branches. HSE06 and PBEsol take part of their force constants from r²SCAN, so the three aren't independent. Scattering by free carriers is left out, and for dopants that give them the measured added resistivity is typically four times r²SCAN's. For other impurities r²SCAN's is typically off by a factor of 1.6, either way. Both missed our pass mark of 1.5. Defects nearly always lower the conductivity, so the tally of signs says little here."], "members": [{"member": "a charge of +1", "note": "It's rough in every method, for a reason that its own record gives.", "r²SCAN": 61.8, "HSE06": 62.4, "PBEsol": 64.9}, {"member": "a charge of −1", "r²SCAN": 22.9, "HSE06": 23.2, "PBEsol": 23.7}], "agreement": {"margin": 1.0, "all methods": {"on_each_member's_sign": {"agree": 2, "disagree": 0}, "on_each_pair's_order": {"agree": 1, "disagree": 0}}, "HSE06 against r²SCAN": {"on_each_member's_sign": {"agree": 2, "disagree": 0}, "on_each_pair's_order": {"agree": 1, "disagree": 0}, "mean_difference": 0.45, "mean_absolute_difference_as_percent_of_the_mean_size": 1.1, "mean_absolute_difference_in_changes_between_members_as_percent_of_their_mean_size": 0.8}, "PBEsol against r²SCAN": {"on_each_member's_sign": {"agree": 2, "disagree": 0}, "on_each_pair's_order": {"agree": 1, "disagree": 0}, "mean_difference": 1.95, "mean_absolute_difference_as_percent_of_the_mean_size": 4.6, "mean_absolute_difference_in_changes_between_members_as_percent_of_their_mean_size": 5.9}}}]}